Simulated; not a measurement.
{"formula": "IrSbS", "space_group": "P2_13", "property": "vacancy", "of": {"defect": "S vacancy", "charge": 0}, "method": {"name": "r²SCAN supercell, relaxed in a fixed cell", "program": "dft", "known_error": "In 25 pure metals the vacancy's energy was 0.3 eV from the measured one on average and up to 1.1 eV off, and five vacancies other than O's in compounds with a gap were 0.2 to 1.1 eV too low; no alloy or metallic compound was checked, and of magnetic compounds only two oxides, whose O vacancies were 0.3 and 0.9 eV too high."}, "notes": ["It is in a supercell of 72 atoms that repeats every 10.5 Å.", "In the compound the chemical potential of S is at most its element's, and wherever it is lower, the vacancy costs less by as much.", "Only the neutral defect was calculated, though in a crystal with a gap a charged one may cost less.", "The values leave out spin–orbit coupling.", "The remaining notes are on the crystal's structure and ground state.", "The gap in r²SCAN is typically 20 to 30% too narrow, by our tests.", "With spin–orbit coupling a gap in r²SCAN is usually too narrow, so it needn't be nearer the real one than the gap without."], "structure": {"cell": {"a": 6.073}, "sites": [["Ir", "4a", 0.0119, 0.0119, 0.0119], ["Sb", "4a", 0.3779, 0.3779, 0.3779], ["S", "4a", 0.6164, 0.6164, 0.6164]], "relaxed_in": "r²SCAN", "starting_structure": "a calculated one from the Materials Project"}, "values": {"formation_energy_with_its_atom_put_in_its_element_eV": 3.67, "the_same_with_no_atom_moved_eV": 4.08, "element_as": "orthorhombic S₈ (space group Fddd)", "change_of_net_moment_muB": 0.0}, "ground_state": {"method": "r²SCAN", "program": "dft", "energy_above_hull_meV_per_atom": 0, "magnetic_order": "none"}, "notes_on_the_results": {"notes": ["Relaxing moves the nearest atoms: 3 Ir by 0.07 Å outwards; 1 Sb by 0.39 Å inwards.", "The crystal's gap in r²SCAN is 1.72 eV, and the vacancy leaves 2.0 empty states in it, about 1.3 eV above the valence band. Further empty levels lie down to about 0.3 eV under the conduction band, and its filled levels lie up to about 0.1 eV above the valence band, so any electrons that it frees lie there or lower.", "A learned potential (PET-OMat) gave DFT its first guess, and found no other low minimum by pushing the atoms around this vacancy. From the undistorted crystal, DFT reached the same energy."]}, "run_times": {"this_property": ["The learned potential PET-OMat, relaxations of a supercell with a vacancy (71 atoms, 1 defect position): 41 s on 16 vCPUs (AMD EPYC).", "r²SCAN relaxation in a fixed cell, 3 runs (4 k-points): from 22 s (72 atoms, 4 steps) to 39 s (71 atoms, 7 steps) on 16 vCPUs (AMD EPYC), summing to 88 s.", "r²SCAN single point, 6 runs (71 atoms): from 20 s (4 k-points) to 41 s (4 k-points, spin-polarised) on 16 vCPUs (AMD EPYC), summing to 3.3 min.", "r²SCAN single point, 2 runs (12 atoms): 9 s (24 k-points) and 19 s (96 k-points) on 4 vCPUs (AMD EPYC).", "Together these used 89 vCPU-minutes.", "Its runs, timed or not, include those on the perfect crystal, but not any shared ones behind its element's energy."]}}